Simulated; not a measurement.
{"formula": "Sc4Hf3O12", "space_group": "P-1", "property": "refractive index and optical absorption", "method": {"name": "r²SCAN by independent particles, moved to HSE06's gap, without excitons, local fields, phonons or spin–orbit coupling", "program": "dft", "known_error": "In our tests on 54 crystals with direct gaps over 1.2 eV, it missed the refractive index measured below the gap by 3% on average, while Abbe numbers were about a quarter too high, and absorption near the edge was often only half the measured."}, "notes": ["The onsets share the error of HSE06's gap. In our tests on 19 crystals other than halides to which it gave over 6 eV, HSE06 missed the measured gap, mostly an edge of absorption, by 0.65 eV on average, and was usually too narrow.", "Coordinates of k are in the reciprocal axes of the conventional cell.", "The remaining notes are on the crystal's structure and ground state.", "The gap in r²SCAN is typically 20 to 30% too narrow, by our tests."], "values": {"refractive_index_at_long_wavelengths": 2.03, "electronic_permittivity": 4.12, "refractive_index_at_589_nm": 2.06, "refractive_index_at_589_nm_by_polarisation": {"at 60° from a": 2.04, "at 30° from a": 2.07, "at 37° from c": 2.08}, "birefringence_at_long_wavelengths": 0.029, "birefringence_at_589_nm": 0.031, "abbe_number": 45, "onset_of_direct_absorption_at_1_per_μm_eV": 6.17, "onset_above_band_gap_eV": 0.16, "onset_of_direct_absorption_at_10_per_μm_eV": 6.46, "direct_absorption_at_589_nm_per_μm": 0, "efficiency_of_an_ideal_solar_cell_0.5_μm_thick_by_direct_absorption_percent": 0.0}, "structure": {"cell": {"a": 6.156, "b": 6.152, "c": 12.214, "alpha": 99.41, "beta": 99.34, "gamma": 99.7}, "sites": [["Sc", "2i", 0.1051, 0.1363, 0.4059], ["Sc", "2i", 0.1786, 0.3945, 0.6814], ["Sc", "2i", 0.1873, 0.3926, 0.1798], ["Sc", "2i", 0.3585, 0.6789, 0.9456], ["Hf", "2i", 0.1112, 0.1402, 0.9058], ["Hf", "2i", 0.3579, 0.6827, 0.4442], ["Hf", "2i", 0.496, 0.9945, 0.7509], ["O", "2i", 0.0702, 0.4188, 0.8405], ["O", "2i", 0.0814, 0.8247, 0.9639], ["O", "2i", 0.084, 0.8217, 0.4634], ["O", "2i", 0.0848, 0.4222, 0.3415], ["O", "2i", 0.1743, 0.0621, 0.7116], ["O", "2i", 0.1828, 0.0558, 0.2004], ["O", "2i", 0.3179, 0.4151, 0.0374], ["O", "2i", 0.3241, 0.4266, 0.5403], ["O", "2i", 0.4022, 0.6765, 0.7783], ["O", "2i", 0.4069, 0.6833, 0.2817], ["O", "2i", 0.4396, 0.0953, 0.911], ["O", "2i", 0.4445, 0.0917, 0.4118]], "relaxed_in": "r²SCAN", "starting_structure": "a calculated one from the Materials Project"}, "ground_state": {"method": "r²SCAN", "program": "dft", "energy_above_hull_meV_per_atom": 15, "magnetic_order": "none"}, "notes_on_the_results": {"notes": ["Every transition is moved up by 1.24 eV, which makes the least direct gap 6.09 eV, as in HSE06. The band gap in HSE06 is 6.02 eV, and without phonons nothing is absorbed between the two.", "The transition across r²SCAN's least direct gap, at the zone-boundary point k = (0.5, −0.5, 0), is forbidden or nearly so: its Kane energy 2|p|²/m is under 0.01 eV. The first transition at that point whose mean Kane energy is 1 eV or more lies 1.08 eV higher.", "The polarisations' onsets lie close together: their spread, from where one reaches 1 per μm to where all do, is 0.05 eV.", "Up to 13 eV, the mean ε₂, smoothed, has a peak of 7.2 at 9.2 eV."]}, "run_times": {"this_property": ["HSE06 single point with band energies (38 atoms, 18 k-points, bands at 9 k-points): 59 s on 16 vCPUs (AMD EPYC).", "r²SCAN single point with independent-particle optics, 2 runs (38 atoms, 40 k-points): 37 s (1 k-point for the optics, 136 empty bands) and 23 min (171 empty bands) on 16 vCPUs (AMD EPYC).", "Together these used 6.4 vCPU-hours."]}}